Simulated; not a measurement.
{"formula": "Sr(BrO3)2", "space_group": "Cc", "property": "second-order optical susceptibility", "method": {"name": "r²SCAN perturbation theory to third order, for the electrons at low frequency with the ions held", "program": "The DFT code, with our own scripts for the figures over directions", "known_error": "In our tests on 17 crystals with gaps over 1.5 eV in r²SCAN, a main entry was typically 15% from the one measured with infrared light and at worst 3 times it, in NaNO₂, and small entries were far rougher."}, "notes": ["The response has local fields but no excitons, and keeps r²SCAN's own gap, which is about 4.9 eV on its k-mesh, though a mesh can miss the band edges.", "d is half of χ⁽²⁾, in Voigt's notation with x along a, y along b and z normal to both. Symmetry, and Kleinman's at low frequency, gives the entries that aren't listed, and all change sign in the inverted crystal.", "A powder's d is Kurtz and Perry's root mean square over orientations, which ignores phase matching. The largest d is a size, without its sign.", "Miller's ratio is the powder's d over the cube of the mean linear susceptibility.", "The remaining notes are on the crystal's structure and ground state.", "The gap in r²SCAN is typically 20 to 30% too narrow, by our tests."], "caution": "Some of these results are doubtful; see the notes after them.", "values": {"powder_d_pm_per_V": 1.54, "largest_d_with_pump_and_harmonic_polarised_alike_pm_per_V": 2.9, "light_polarised_for_that_d": "at θ = 63° from z and φ = 180° from x", "d_pm_per_V": {"d11": -2.46, "d13": -1.1, "d31": 0.5, "d12": -0.48, "d32": 0.13, "d33": 0.06}, "refractive_indices_for_light_polarised": {"at θ = 82° from z and φ = 180° from x": 1.68, "along b": 1.692, "at θ = 8° from z and φ = 0° from x": 1.726}, "miller_ratio_pm_per_V": 0.229}, "structure": {"cell": {"a": 7.591, "b": 11.775, "c": 7.435, "beta": 120.22}, "sites": [["Sr", "4a", 0, 0.1243, 0], ["Br", "4a", 0.0321, 0.4371, 0.9703], ["Br", "4a", 0.0914, 0.1855, 0.5447], ["O", "4a", 0.0297, 0.0815, 0.3709], ["O", "4a", 0.148, 0.1139, 0.7583], ["O", "4a", 0.1669, 0.4684, 0.4272], ["O", "4a", 0.1986, 0.3335, 0.1037], ["O", "4a", 0.3176, 0.2255, 0.5869], ["O", "4a", 0.3896, 0.1243, 0.2404]], "relaxed_in": "r²SCAN", "starting_structure": "a calculated one from the Materials Project"}, "ground_state": {"method": "r²SCAN", "program": "dft", "energy_above_hull_meV_per_atom": 98, "magnetic_order": "none"}, "notes_on_the_results": {"notes": ["A polar vibration, at 8 cm⁻¹, is too near zero to tell whether the crystal would distort."]}, "run_times": {"this_property": ["r²SCAN DFPT Raman tensors and χ⁽²⁾ with their ground state (18 atoms, 3×3×3 k-mesh, further k-points of its own for the field's response): 1.9 min on 16 vCPUs (Intel Xeon)."]}}